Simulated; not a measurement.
{"formula": "Sc3ZrN4", "space_group": "Cmmm", "property": "relaxed structure and formation energy", "method": {"name": "r²SCAN", "program": "dft", "known_error": "On compounds other than oxides and halides in our tests, it missed measured formation enthalpies by 0.06 eV per atom and volumes by 1.6% on average. Its competing phases and elements may have used any of our builds. Put on one zero, their energies agreed within 0.13 meV per atom in nine of ten, but about one magnetic run in fifty ended in another state."}, "notes": ["A learned potential took the relaxation's first steps, and DFT finished it. No distortion of lower symmetry was looked for, except any that an order of spins or orbitals brings, so the crystal may be unstable against one.", "The hull is built from a list of measured and predicted phases of these elements, in the same method. Most of those were relaxed by a learned potential and then loosely by DFT, which in a few left the potential's cell as it was.", "In our tests the cohesive energies of 22 transition metals missed by 0.4 eV per atom on average, and a compound carries its elements' errors in proportion.", "The states at the Fermi level are averaged over about 0.1 eV.", "A label such as Sc1 counts that element's sites, in the structure's order.", "The formation energy is relative to hcp Sc (ferromagnetic in r²SCAN, unlike the real metal; the moments lower that metal by about 40 meV per Sc atom), ω-Zr (lower in r²SCAN than its usual form) and N₂ molecules.", "Our list of phases has no other structure of this formula, so none was compared."], "values": {"formation_energy_eV_per_atom": -2.163, "energy_above_hull_meV_per_atom": 0, "cohesive_energy_eV_per_atom": 6.78, "band_gap_eV": 0.0, "states_at_fermi_level_per_eV_per_atom": 0.15, "unenhanced_sommerfeld_coefficient_mJ_per_K2_per_mol_of_atoms": 0.35, "density_g_per_cm3": 5.08, "volume_Å3_per_atom": 11.53, "magnetic_order": "none", "dimensions_of_bonding": 3, "is_polar": false, "nearest_neighbours_Å": {"Zr–N": 2.25, "Sc–N": 2.26}, "neighbours": {"Sc1": "6 N (4 at 2.26 and 2 at 2.27 Å), 10 Sc (8 at 3.19 and 2 at 3.20 Å) and 2 Zr at 3.20 Å [ScN₆ octahedron]", "Sc2": "6 N at 2.26 Å, 8 Sc (4 at 3.19 and 4 at 3.20 Å) and 4 Zr at 3.19 Å [ScN₆ octahedron]", "Zr": "6 N (2 at 2.25 and 4 at 2.26 Å), 10 Sc (8 at 3.19 and 2 at 3.20 Å) and 2 Zr at 3.20 Å [ZrN₆ octahedron]", "N1": "2 Zr at 2.26 Å and 4 Sc at 2.26 Å", "N2": "1 Zr at 2.25 Å and 5 Sc (4 at 2.26 and 1 at 2.27 Å)"}, "lowest_mixture_of_other_formulas": [{"formula": "Sc2ZrN3", "space_group": "Immm", "share_of_atoms": 0.5, "formation_energy_eV_per_atom": -2.145, "structure_is_from": "Alexandria"}, {"formula": "Sc5ZrN6", "space_group": "C2/m", "share_of_atoms": 0.5, "formation_energy_eV_per_atom": -2.178, "structure_is_from": "Alexandria"}], "energy_above_that_mixture_meV_per_atom": -1}, "structure": {"cell": {"a": 6.39, "b": 9.029, "c": 3.197}, "sites": [["Sc", "2a", 0, 0, 0], ["Sc", "4f", 0.25, 0.25, 0.5], ["Zr", "2b", 0.5, 0, 0], ["N", "4h", 0.251, 0, 0.5], ["N", "4i", 0, 0.2512, 0]], "relaxed_in": "r²SCAN", "before_relaxation": {"source": "a calculated one from the Alexandria database", "space_group": "Cmmm", "cell": {"a": 6.425, "b": 9.069, "c": 3.213}, "sites": [["Sc", "2a", 0, 0, 0], ["Sc", "4f", 0.25, 0.25, 0.5], ["Zr", "2b", 0.5, 0, 0], ["N", "4h", 0.25, 0, 0.5], ["N", "4i", 0, 0.2505, 0]]}}, "notes_on_the_results": {"notes": ["Through its 6 N, Sc1 shares edges with 10 Sc and 2 Zr, and corners with 6 Zr. Through its 6 N, Sc2 shares edges with 8 Sc and 4 Zr, and corners with 6 Sc (Sc–N–Sc 179 to 180°). Through its 6 N, Zr shares edges with 10 Sc and 2 Zr, and corners with 6 Sc.", "The relaxed crystal is itself among the listed phases, one from Alexandria.", "No lower state came from starting with parallel spins."]}, "run_times": {"relaxation_and_ground_state": ["The learned potential PET-MAD, first guess at the structure, which DFT may not use (8 atoms): 11 s on 4 vCPUs (AMD EPYC).", "r²SCAN single point, 5 runs (8 atoms): from 7 s (336 k-points, light settings) to 15 s (960 k-points) on 4 vCPUs (AMD EPYC), summing to 51 s.", "r²SCAN relaxation, 2 runs (8 atoms): 5 s (384 k-points, 5 steps) and 10 s (960 k-points, 4 steps) on 16 vCPUs (AMD EPYC).", "r²SCAN single point with band energies (8 atoms, 432 k-points, bands at 406 k-points): 8 s on 16 vCPUs (AMD EPYC).", "Together these used 10 vCPU-minutes."]}}